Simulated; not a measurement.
{"formula": "PrScO3", "space_group": "Pnma", "property": "large polarons", "method": {"name": "r²SCAN, by Fröhlich's model and Feynman's solution of it, from the band masses, the Born charges and the vibrations at Γ", "program": "our DFT code", "known_error": "In our tests on six simple semiconductors and halides, the electrons' coupling lay within 20% of the value that follows from measurements in five (listed by Devreese, arXiv:cond-mat/0004497) and was half of it in CuCl (whose measured phonon we took from memory), and holes, edges of d or f bands and compounds of Pb, Bi or Po weren't tested; none of those tests used our PAW files with 4f in the core."}, "notes": ["With 4f held in the core, the band edges are those of the other electrons, and the real crystal may have a 4f level between them.", "Masses are in electron masses, at the polar phonons' energy from each band edge, and α is the Fröhlich coupling. The model leaves out short-range forces, which can trap a carrier whatever its α.", "Here k is in the reciprocal vectors of the cell that is given.", "The remaining notes are on the crystal's structure and ground state.", "Pr is calculated as trivalent, with its 4f electrons held in the core, so their moment and levels are left out. Its PAW file is pslibrary's, regenerated with an added f projector that was set by agreement with VASP.", "Pr's filled 4f level can really lie above the anions' bands, and narrow the gap greatly.", "The gap in r²SCAN is usually too narrow, unless a real 4f level lies inside it."], "values": {"electron_frohlich_coupling": 3.1, "electron_polaron_binding_meV": 230, "electron_polaron_mass_m_e": 3.5, "hole_frohlich_coupling": null, "hole_polaron_binding_meV": null, "hole_polaron_mass_m_e": null, "mean_longitudinal_polar_phonon_meV": 71}, "structure": {"cell": {"a": 5.812, "b": 8.054, "c": 5.618}, "sites": [["Pr", "4c", 0.0536, 0.25, 0.4855], ["Sc", "4a", 0, 0, 0], ["O", "4c", 0.4638, 0.25, 0.603], ["O", "8d", 0.2023, 0.5548, 0.7017]], "relaxed_in": "r²SCAN", "starting_structure": "a measured one from the Crystallography Open Database"}, "ground_state": {"method": "r²SCAN", "program": "our DFT code", "energy_above_hull_meV_per_atom": 0, "magnetic_order_without_4f_moments": "none"}, "notes_on_the_results": {"notes": ["ε∞ is 4.56 and ε₀ is 23.9, and 1/ε∞ − 1/ε₀, as a mean over directions, is 0.177. The longitudinal polar modes that screen most lie between 51 and 81 meV.", "Electrons, at Γ: the conductivity mass is 1.6, and α uses ⟨√m⟩² = 1.6, over 2 bands. Summed over the polar modes, α is 3.10, and with a mean phonon of 71 meV the length √(ħ/2mω) is 5.9 Å. The polaron is bound by 230 meV, and its mass is 3.5. With the band's anisotropy, the coupling is taken to add to the polaron's mass as α = 3.50 would in a round band. The bands' mixing, which is left out, would make the polaron heavier. By direction and band, the masses run from about 0.80 to 4.7 or more, so one mass stands for them only roughly. So heavy a carrier, with so short a length, may really be a small polaron, which this model doesn't describe.", "Holes, at Γ: the conductivity mass is 2.3, and α uses ⟨√m⟩² = 3.2, over 2 bands. Summed over the polar modes, α is 4.46, and with a mean phonon of 71 meV the length √(ħ/2mω) is 4.1 Å. The polaron is bound by 339 meV, and its mass is 18. With the band's anisotropy, the coupling is taken to add to the polaron's mass as α = 6.17 would in a round band. The bands' mixing, which is left out, would make the polaron heavier. By direction and band, the masses run from about 0.48 to 14 or more, so one mass stands for them only roughly. The polaron's mass is unsure, since at so strong a coupling it rises steeply with any error in α, and the carrier may trap itself. None of these numbers for the holes counts as a value, since in r²SCAN another valley at a point near k = (0.12, 0, 0.21), or a flat stretch of the band, lies within 0.05 eV of their edge, and the model leaves that out."]}, "run_times": {"this_property": ["Our DFT code, r²SCAN DFPT Γ-point phonons, permittivity and Born charges with their ground state (20 atoms, 36 k-points, 144-point k-mesh for the field's response in a reduced basis): 3.0 min on 16 vCPUs (AMD EPYC).", "Our DFT code, r²SCAN single point with band energies (20 atoms, 36 k-points, bands at 56 k-points): 13 s on 16 vCPUs (Intel Xeon).", "Our DFT code, r²SCAN single point with band energies, 3 runs (20 atoms, 36 k-points): from 7 s (bands at 4 k-points) to 10 s (bands at 17 k-points) on 4 vCPUs (AMD EPYC), summing to 25 s.", "Together these used 53 vCPU-minutes."]}}